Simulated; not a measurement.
{"subject": "Segregation of B as an interstitial to the coincidence interface of tetragonal MoSi2(110) with Ti-terminated TiN(111)", "series": ["Guests as interstitials at the coincidence interface of tetragonal MoSi2(110) with Ti-terminated TiN(111), in which the guest changes", "B as an interstitial at the interfaces of MoSi2 (C11b), in which the other material or the faces that meet changes"], "method": "Plane-wave PAW r²SCAN, at a cutoff of 510 eV, with no spin–orbit coupling, zero-point energy or entropy. The periodic cell has 135 sites and one guest for every 0.71 nm² of the interface, 9.0 Å from its images. Its size is fixed, and its second interface, whose atoms are held, is 13.6 Å away across the MoSi2. The learned potential PET-MAD proposed forms at the interface from 66 starts. r²SCAN relaxed 6 of those forms, mostly the likeliest to be lowest. The perfect crystal, in a cell of 81 sites, was searched likewise. Throughout, the perfect crystal included, the guest is an added atom. It may prefer another sort of site, which isn't compared here. A guest beside a vacancy wasn't tried, and a large one may lie lower there. Nor was it tried on the sites of the TiN or inside that, where it may lie lower. Relaxations ran to 0.015 eV/Å, looser than the program's default, on 6 k-points with a Gaussian smearing of 0.25 eV. Each energy is a single point on 35 k-points, at a smearing of 0.15 eV, with a search for lower electronic states, extrapolated to no smearing. In those the program solves a few k-points and interpolates to the rest, which isn't its default, and the search's trials take a coarser mesh. The other cells' meshes are about as dense. The other methods are such single points on r²SCAN's lowest structures, scaled to their own volume of MoSi2: PBEsol (480 eV, lengths × 0.9978) and RPBE (480 eV, lengths × 1.0101). Neighbours are an element's atoms up to 1.25 times as far as its nearest. A segregation energy is a form's energy less that of the guest's lowest form in the perfect crystal, so a negative one means that the interface binds it. The perfect crystal's lowest form was also relaxed in r²SCAN in a cell of 432 sites. That changes its lowest energy by -0.38 eV in r²SCAN, -0.33 eV in PBEsol and -0.31 eV in RPBE, and the segregation energies count from there. Whether the guest would dissolve or precipitate isn't tested.", "known_errors": "In our tests on 6 cases at interfaces, twice the area moved the lowest segregation energy by 0.04 eV on average (8% of the mean size, and at most 0.11 eV), and the change in the work of separation by 0.07 eV on average (8% of the mean size, and at most 0.18 eV). Harder searches on other potentials found a form over 0.05 eV lower, in the bulk or at the interface, in none of 20 random cases, and on the faces in 4 of 20. None of those tests had a compound wire or SiO2. An added guest in a conducting compound has many forms. In MoSi2 and WSi2 a defect's energy can converge slowly with the cell's size. So a weak binding's sign may differ at a lower coverage. ", "lab_check": "Too few measurements could be compared to pass or fail our segregation energies at interfaces. Against the only one, a loosely measured enthalpy at Al's interface with Al₂O₃, r²SCAN bound the guest too weakly, by 57% of the measured size.", "clean_interface": {"method": "r²SCAN", "surface_cells_of_wire_and_partner": [4, 9], "angle_between_their_shortest_lattice_vectors_deg": 0.1, "wire_strain_percent": 0, "partner_principal_strains_percent": [0.9, 0.6], "wire_thickness_A": 13.6, "partner_thickness_A": 9.6, "wire_atoms_in_a_full_layer": 12, "wire_atoms_added_at_the_interface": 0, "wires_outer_layers": [{"atoms": 12, "spacing_from_the_partners_first_layer_A": 2.34}], "pairs_across_the_interface": {"Mo-N": {"shortest_A": 3.6}, "Mo-Ti": {"shortest_A": 2.52, "within_3.77_A": {"pairs_per_nm2": 24.0, "mean_A": 3.26}}, "Si-N": {"shortest_A": 3.49}, "Si-Ti": {"shortest_A": 2.47, "within_3.25_A": {"pairs_per_nm2": 19.8, "mean_A": 2.66}}}, "work_of_separation_J_m2": 4.33, "work_of_parting_one_layer_within_the_wire_J_m2": 3.93, "found_by": "learned potentials' searches over translations and the number of the wire's formula units, with the lowest forms relaxed in r²SCAN. The orientation and termination were chosen, and the interface was kept sharp."}, "in_the_perfect_crystal": [{"form": "interstitial", "r²SCAN": {"nearest_site_of_the_clean_cell_A": 1.73, "guest_to_neighbours_A": {"Si": [1.99, 1.99, 1.99, 1.99], "Mo": [2.49, 2.49, 2.49, 2.49]}, "guest_Voronoi_volume_A3": 8.9, "largest_move_of_the_host_A": 0.26, "guest_Bader_charge_e": -2.36, "guest_Hirshfeld_moment_muB": 0.0}, "PBEsol": {"guest_Hirshfeld_moment_muB": 0.0}, "RPBE": {"guest_Hirshfeld_moment_muB": 0.0}}], "at_the_interface": [{"form": "interstitial, 0.2 Å from the plane", "such_places_per_nm2": 2.82, "r²SCAN": {"nearest_site_of_the_clean_cell_A": 1.33, "guest_to_neighbours_A": {"Si": [1.89, 1.95], "Ti": [2.12, 2.27, 2.33], "Mo": [2.45, 2.46]}, "guest_Voronoi_volume_A3": 9.7, "largest_move_of_the_host_A": 0.56, "guest_Bader_charge_e": -2.3, "guest_Hirshfeld_moment_muB": 0.0, "segregation_energy_eV": -1.53}, "PBEsol": {"guest_Hirshfeld_moment_muB": 0.0}, "RPBE": {"guest_Hirshfeld_moment_muB": 0.0}}, {"form": "interstitial, 0.2 Å from the plane", "such_places_per_nm2": 2.82, "r²SCAN": {"nearest_site_of_the_clean_cell_A": 1.41, "guest_to_neighbours_A": {"Si": [1.89, 1.93], "Ti": [2.1, 2.32, 2.36], "Mo": [2.43, 2.45]}, "guest_Voronoi_volume_A3": 9.6, "largest_move_of_the_host_A": 0.48, "guest_Bader_charge_e": -2.29, "guest_Hirshfeld_moment_muB": 0.0, "segregation_energy_eV": -1.29}}, {"form": "interstitial, 0.1 Å from the plane", "such_places_per_nm2": 1.41, "r²SCAN": {"nearest_site_of_the_clean_cell_A": 1.37, "guest_to_neighbours_A": {"Si": [1.89, 2.01], "Ti": [2.07, 2.25, 2.25], "Mo": [2.45, 2.46]}, "guest_Voronoi_volume_A3": 9.5, "largest_move_of_the_host_A": 0.53, "guest_Bader_charge_e": -2.23, "guest_Hirshfeld_moment_muB": 0.0, "segregation_energy_eV": -1.02}}, {"form": "interstitial, 0.2 Å from the plane", "such_places_per_nm2": 1.41, "r²SCAN": {"nearest_site_of_the_clean_cell_A": 1.45, "guest_to_neighbours_A": {"Si": [1.89, 1.97], "Ti": [2.05, 2.3, 2.3], "Mo": [2.44, 2.44]}, "guest_Voronoi_volume_A3": 9.4, "largest_move_of_the_host_A": 0.44, "guest_Bader_charge_e": -2.22, "guest_Hirshfeld_moment_muB": 0.0, "segregation_energy_eV": -0.69}}, {"form": "interstitial, 2.2 Å from the plane", "such_places_per_nm2": 2.82, "r²SCAN": {"nearest_site_of_the_clean_cell_A": 1.72, "guest_to_neighbours_A": {"Si": [1.99, 2.01, 2.05, 2.08], "Mo": [2.37, 2.44, 2.51, 2.54]}, "guest_Voronoi_volume_A3": 9.2, "largest_move_of_the_host_A": 0.35, "guest_Bader_charge_e": -2.12, "guest_Hirshfeld_moment_muB": 0.0, "segregation_energy_eV": -0.65}}, {"form": "interstitial, 2.2 Å from the plane", "such_places_per_nm2": 2.82, "r²SCAN": {"nearest_site_of_the_clean_cell_A": 1.73, "guest_to_neighbours_A": {"Si": [1.99, 2.01, 2.06, 2.06], "Mo": [2.38, 2.44, 2.49, 2.57]}, "guest_Voronoi_volume_A3": 9.1, "largest_move_of_the_host_A": 0.32, "guest_Bader_charge_e": -2.14, "guest_Hirshfeld_moment_muB": 0.0, "segregation_energy_eV": -0.63}}], "lowest_form": {"segregation_energy_eV": {"r²SCAN": -1.53, "PBEsol": -1.48, "RPBE": -1.48}, "agreement": "The methods agree on the sign. In r²SCAN, PBEsol and RPBE the interface binds the guest. They span 0.05 eV, or 3% of the largest."}, "cohesion": {"method": "The cell is parted between its two materials by 13 Å of vacuum, with a dipole correction, and relaxed. The change in the work of separation is the guest's energy on the faces less that in its lowest form at the interface (Rice and Wang's measure), so a positive one strengthens it and a negative one embrittles it. This is ideal brittle parting, with no plasticity, and it matters only as far as the guest gathers there. r²SCAN relaxed 4 of the potential's forms on the faces. The two materials stay joined at the cell's second interface.", "lab_check": "This sort missed its lab check, of the sign of a guest's effect on adhesion. With the guest in the lowest form that counted on either face, r²SCAN (in some cases r²SCAN+rVV10) had the right sign in 12 of 13 cases where it lowers a measured adhesion, and in 6 of 11 where it raises one (3 of 11 before we found values on oxides' faces unsound, and stopped counting them). With the guest kept on the wire's face those were 9 of 13 and 9 of 11. Most of the measurements are loose, and a bare face can be far more reactive than a real one.", "doubts": ["Some of these results are doubtful; see the notes after them."], "with_the_guest_on_the_face_of_the_wire": {"form": "added, 1.0 Å beyond the outermost plane of the face of MoSi2", "r²SCAN": {"guest_to_neighbours_A": {"Si": [1.87, 1.87], "Mo": [2.42, 2.42]}, "largest_move_of_the_host_A": 0.31, "guest_Bader_charge_e": -1.88, "guest_Hirshfeld_moment_muB": 0.0, "change_in_work_function_eV": 0.56, "segregation_energy_eV": -1.52}, "PBEsol": {"guest_Hirshfeld_moment_muB": 0.0}, "RPBE": {"guest_Hirshfeld_moment_muB": 0.0}, "change_in_work_of_separation_eV_per_guest": {"r²SCAN": 0.01, "PBEsol": 0.15, "RPBE": 0.0}, "at_this_coverage": {"r²SCAN": {"J_m2": 0.0, "percent_of_the_clean_work": 0.1}}, "agreement": "In PBEsol it raises the work of separation of the interface. In r²SCAN and RPBE the value is within 0.05 eV of zero. They span 0.15 eV, or 100% of the largest."}, "with_the_guest_on_the_face_of_the_other_material": {"form": "added, 1.4 Å beyond the outermost plane of the face of TiN", "r²SCAN": {"guest_to_neighbours_A": {"Ti": [2.14, 2.14, 2.14]}, "largest_move_of_the_host_A": 0.07, "guest_Bader_charge_e": -1.34, "guest_Hirshfeld_moment_muB": 0.13, "change_in_work_function_eV": 0.23, "segregation_energy_eV": -1.31}, "PBEsol": {"guest_Hirshfeld_moment_muB": 0.04}, "RPBE": {"guest_Hirshfeld_moment_muB": 0.06}, "change_in_work_of_separation_eV_per_guest": {"r²SCAN": 0.22, "PBEsol": 0.31, "RPBE": 0.19}, "at_this_coverage": {"r²SCAN": {"J_m2": 0.05, "percent_of_the_clean_work": 1.1}}, "agreement": "The methods agree on the sign. In r²SCAN, PBEsol and RPBE it raises the work of this parting, which isn't the easiest. They span 0.12 eV, or 39% of the largest."}, "notes_on_the_results": {"doubts": ["In r²SCAN, PBEsol and RPBE, on the faces, the cell without the guest is magnetic, and the guest can change its moments.", "The clean MoSi2 parts more easily within itself, so this isn't where the joint would break, and its own atoms may also gain by staying on the other face."]}}, "structure": {"about": "The lowest form at the interface, relaxed in r²SCAN, in Å, from the guest outwards. The interface is normal to z.", "cell": [[9.035, 0.0, 0.0], [4.496, 7.837, 0.0], [1.122, 0.65, 23.159]], "atoms": "B 0.00 0.00 0.00; Si -1.26 0.85 -1.12; Si 1.29 -0.84 -1.20; Ti 1.42 -0.73 1.39; Ti -1.62 -0.72 1.41; Ti -0.15 1.84 1.41; Mo 1.15 1.92 -1.01; Mo -1.04 -1.97 -1.04; N -0.14 -1.62 2.55; N 1.36 1.01 2.55; N -1.63 0.99 2.58; Si -3.27 -0.72 -0.86; Si 0.08 1.29 -3.25; Si -1.02 3.28 -0.84; Si 0.05 -1.35 -3.28; Si 3.41 0.57 -0.85; Si 1.20 -3.28 -0.85; Ti -0.15 -3.39 1.42; Ti 2.91 1.90 1.38; Ti -0.16 0.13 3.78; Mo -2.20 -0.02 -3.24; Ti -3.14 1.87 1.57; Mo 2.35 -0.02 -3.24; N 2.90 -1.62 2.56; N -3.16 -1.61 2.52; N -0.17 3.62 2.53; Si -2.22 2.60 -3.20; Si -2.15 -2.63 -3.27; Ti 1.36 -2.49 3.77; Si 2.33 2.58 -3.20; Ti 2.87 0.14 3.76; Ti -1.67 -2.49 3.71; Si 2.36 -2.65 -3.22; Si -3.28 -3.29 -1.18; Ti -3.16 -3.37 1.30; Ti 1.35 2.76 3.70; Si 3.38 3.32 -0.86; Ti -4.67 -0.70 1.40; Ti -3.17 0.12 3.77; Ti -1.66 2.75 3.78; Mo 0.09 -3.95 -3.22; N 4.36 1.01 2.59; N 1.34 -0.74 5.00; N 2.85 3.62 2.55; N -1.66 -0.74 4.99; N -0.17 1.86 4.99; Si -1.05 0.61 -5.49; Si -4.44 -1.34 -3.22; Si 1.25 -0.68 -5.49; Si 4.58 1.29 -3.19; Mo -1.02 -1.99 -5.50; Mo 1.23 1.92 -5.49; Mo -5.54 -2.00 -1.00; N -0.16 -3.34 4.99; Mo 5.61 1.97 -0.97; N 2.83 1.87 4.99; N -3.18 1.88 5.02; Ti 4.35 2.75 3.77; Si -3.28 -0.68 -5.51; Ti -0.18 -1.60 6.24; Ti -4.66 -2.48 3.71; Ti 1.32 1.01 6.24; Si -1.03 3.23 -5.51; Si 1.23 -3.32 -5.48; Si 3.48 0.61 -5.49; Ti -1.70 1.01 6.28; Mo -3.29 1.92 -5.48; N -3.17 -3.35 4.95; Mo -4.44 -3.95 -3.25; N -4.70 -0.73 4.99; Ti 2.83 -1.60 6.23; Ti -3.18 -1.58 6.19; Ti -0.21 3.61 6.19; Ti -6.20 -3.35 1.42; Si -3.30 -3.32 -5.50; Si 3.50 3.23 -5.48; N 5.86 3.62 2.58; N -0.20 0.14 7.45; Ti 4.34 1.02 6.26; Ti 2.84 3.62 6.19; Si 0.12 -1.36 -7.74; Si 0.14 1.27 -7.76; N -1.68 -2.46 7.38; N 2.81 0.14 7.44; N 1.32 -2.47 7.45; N 1.30 2.73 7.38; Mo -2.13 -0.05 -7.75; Mo -5.54 -2.00 -5.49; Mo 2.39 -0.05 -7.74; N -3.21 0.14 7.44; N -1.70 2.76 7.44; Si -2.14 2.56 -7.74; Si -2.12 -2.66 -7.75; Si 2.36 2.56 -7.76; Si 2.41 -2.66 -7.75; N -6.19 -3.34 4.99; Mo 0.14 -3.97 -7.74; Ti -1.72 -0.76 8.59; Ti -0.19 1.91 8.59; Ti 1.30 -0.73 8.68; Si -4.40 -1.37 -7.76; N 4.31 2.76 7.44; N -4.72 -2.46 7.38; Si 4.66 1.27 -7.74; Ti 2.80 1.90 8.55; Ti -0.22 -3.34 8.59; Ti 5.83 3.62 6.28; Ti -3.20 -3.34 8.35; Ti 4.33 -0.75 8.55; Ti 2.86 -3.35 8.59; Mo -4.38 -3.97 -7.75; Si 1.31 -0.70 -9.95; Si -0.98 0.59 -10.02; Mo -0.98 -2.03 -9.98; Mo 1.28 1.90 -10.02; Si -3.23 -0.71 -10.02; Si 3.52 0.58 -9.96; Ti 5.84 1.89 8.65; Si -0.97 3.21 -10.07; Si 1.29 -3.33 -10.01; Mo -3.22 1.91 -9.98; Mo -0.96 0.58 10.95; Si -0.87 -2.00 10.81; Si 1.34 1.81 10.80; Si -3.23 -3.33 -10.07; Si 3.54 3.21 -10.02; Si 1.33 -0.72 11.15; Si -3.24 -0.70 10.82; Si -0.99 3.17 10.84; Mo 1.32 -3.35 10.95; Si 3.53 -1.97 10.80; Mo 3.58 0.58 10.97; Mo -5.48 -2.03 -10.02; Mo -3.20 -3.34 10.87; Si 3.57 3.15 10.82; Si 5.80 1.87 11.13"}, "run_times": ["relaxations with the learned potential PET-MAD, which propose the guest's sites, 3 runs (81 to 135 atoms): 182 to 540 s each on 16 vCPUs (AMD EPYC).", "r²SCAN relaxation, 13 runs (81 to 136 atoms): 67 to 582 s each on 8 vCPUs (AMD EPYC, Intel Xeon).", "r²SCAN single point, with a search for lower electronic states, in the DFT code, 4 runs (81 to 82 atoms): 230 to 507 s each on 8 vCPUs (AMD EPYC).", "PBEsol stresses of the perfect crystal, for its lattice, in the DFT code (3 atoms): 20 s on 16 vCPUs (AMD EPYC).", "PBEsol single point, with a search for lower electronic states, in the DFT code, 4 runs (81 to 82 atoms): 78 to 255 s each on 8 vCPUs (AMD EPYC, Intel Xeon).", "RPBE stresses of the perfect crystal, for its lattice, in the DFT code (3 atoms): 19 s on 16 vCPUs (AMD EPYC).", "RPBE single point, with a search for lower electronic states, in the DFT code, 4 runs (81 to 82 atoms): 99 to 208 s each on 8 vCPUs (AMD EPYC).", "r²SCAN single point, with a search for lower electronic states, in the DFT code, 10 runs (135 to 136 atoms): 32 to 210 s each on one H200.", "PBEsol single point, with a search for lower electronic states, in the DFT code, 5 runs (135 to 136 atoms): 19 to 63 s each on one H200.", "RPBE single point, with a search for lower electronic states, in the DFT code, 3 runs (136 atoms): 21 to 55 s each on one H200.", "RPBE single point, with a search for lower electronic states, in the DFT code, 4 runs (135 to 433 atoms): 20 to 44 s each on one H100.", "r²SCAN relaxation, 6 runs (135 to 136 atoms): 22 to 44 s each on one H200.", "rev-vdW-DF2 stresses of the perfect crystal, for its lattice, in the DFT code (3 atoms): 36 s on 16 vCPUs (Intel Xeon).", "rev-vdW-DF2 single point, with a search for lower electronic states, in the DFT code, 2 runs (81 to 82 atoms): 112 to 179 s each on 8 vCPUs (AMD EPYC, Intel Xeon).", "r²SCAN relaxation (433 atoms): 22 s on one H100.", "r²SCAN single point, with a search for lower electronic states, in the DFT code, 2 runs (432 to 433 atoms): 57 to 69 s each on one H100.", "PBEsol single point, with a search for lower electronic states, in the DFT code, 2 runs (432 to 433 atoms): 23 to 35 s each on one H100.", "rev-vdW-DF2 single point, with a search for lower electronic states, in the DFT code, 2 runs (432 to 433 atoms): 22 to 34 s each on one H100."]}